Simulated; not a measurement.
{"property": "core-level binding energies and their shifts (XPS)", "surface": "bare Pt(111)", "species": "What this step leaves on the surface.", "step": "Dissociative adsorption, on bare Pt(111): SiCl₄ dissociates at its bond to Cl", "equation": "SiCl₄ → SiCl₃* + Cl*", "notation": "A star marks what is bound to the surface.", "molecules": ["SiCl₄, silicon tetrachloride"], "structure_from": "r²SCAN+rVV10 in our DFT code relaxed it, after a search with a learned potential. In that functional the step's energy is -1.83 eV, where a negative one is downhill. That doesn't show that the step occurs, and the product may have lower forms.", "series": ["Core levels after a step on several surfaces: SiCl₄ dissociates at its bond to Cl, changing the surface", "Core levels after a step on bare Pt(111): MCl₄ dissociates at its bond to Cl, changing the central atom M", "Core levels after a step on bare Pt(111): SiL₄ dissociates at its bond to L, changing the ligand L", "Core levels after a step on bare Pt(111): a precursor of Si dissociates at its bond to Cl, changing the rest of the precursor"], "slab": "The slab was cut from the bulk crystal, with 4 atomic layers. The lowest 2 are held at the bulk's places. Here its cell has 64 Pt, Si and 4 Cl in all, on 1.07 nm², which makes 0.94 of the added species per nm².", "definition": "A binding energy is the energy that takes one electron out of that atom's core shell, with the other electrons relaxed and the nuclei held, as in the main line of an X-ray photoelectron spectrum (XPS). It counts from the Fermi level. For a shift from a gas, the clean face's work function is added. A shift is this line less the other, so that a positive one is a higher binding energy. Its initial-state part is the change in the depth of the shell's Kohn–Sham level without a hole, and its final-state part is the rest, which is negative where the hole is better screened. Satellites, multiplets and vibrations are left out.", "method": "Plane-wave PAW DFT in VASP 6.6.1, in r²SCAN, RPBE and PBEsol, all on that one structure, with a cutoff of 450 eV, real-space projectors, Gaussian smearing of 0.15 eV, a Γ-centred 3×3 mesh, and the Coulomb kernel cut off across the vacuum. The PAW files are Pt, Si_GW and Cl_GW. Each energy is the difference of two self-consistent total energies, with and without the hole (ΔSCF). The hole is spherical and has no spin, and the rest of the core is frozen. The runs have no spin. The electron goes to the Fermi level. Our own classical correction, for a charge and its mirror image with the calculated dipole, takes out the repulsion of the hole's periodic images. Charges are Bader's, from critic2, and count the hole's own. They're only a rough guide to a shift, since a hole makes its atom's basin swell, and the border between two atoms of one element moves easily. So a species' gain of Bader electrons overstates what the hole draws from the slab, most of all where its atom is bonded to the surface. A bond here is a distance within about 0.4 Å of the sum of two covalent radii.", "scale": "The calculation gives only differences, so each functional is made to match one measured line of each element, which no shift depends on: Si 2p3/2 at 107.1 eV in SiH4 gas (our estimate from the 107.3 eV that Ozaki et al., 2016 give for Si 2p, which we take for the doublet's centre); Cl 2p3/2 at 207.39 eV in HCl gas (as given by Beach, 1985); Pt 4f7/2 at 71.07 eV from the Fermi level in platinum (as given by NIST Technical Note 1289).", "known_errors": "Our lab check was on faces of metals, clean and with atoms or small molecules. r²SCAN missed 19 measured shifts of the substrate's own top atoms by 0.07 eV on average, or 20% of their mean size (RPBE by 0.06 eV and PBEsol by 0.06 eV), and by 0.1 at most, and had the right sign in 15 of the 15 of 0.2 eV or more. It missed 34 binding energies by 0.20 eV on average, or 0.05% (RPBE by 0.26 eV and PBEsol by 0.27 eV), and by 0.7 at most. In a change of those from one species or surface to another it missed by 0.29 eV, or 23% of the changes' mean size. That met our own marks. It had no case like this one, with such a species on this sort of substrate, so these values' errors may be larger. On the molecules by which we chose the PAW files, r²SCAN's shifts differed on average from those of all-electron PySCF, whose whole core relaxes, by 0.18 eV for Si (7%; 6 molecules; 0.11 eV in the final-state part alone), 0.09 eV for Cl (3%; 7 molecules; 0.03 eV in the final-state part alone) and 0.03 eV for Pt (2%; 3 molecules; 0.05 eV in the final-state part alone). In tests on Al, Cu or Ru, a line moved by 0.02 eV on average and 0.07 at most with the holes twice as far apart, at the same coverage (6 holes, in PBEsol); by 0.01 eV on average and 0.02 at most with a finer k-mesh (6 holes, in PBEsol); by 0.04 eV on average and 0.14 at most with a cutoff of 600 eV and exact projectors (6 holes, in r²SCAN). At the top of a tall species the holes' distance moved one by 0.11 eV. No thicker slab of a metal was tested. No shift of a surface species from a free molecule was checked against measurements, and such a one also has the error of the face's vacuum level. The lines are for this coverage, and include the field of the species in the other cells. In three PBEsol tests outside metals, a quarter of the coverage moved a line by 0.14 to 0.37 eV, or 14 to 27% of the species' change to the vacuum level. A line also depends on its structure: bonds 0.02 Å shorter moved one molecule's Hf 4f by 0.22 eV.", "doubts_on_the_structure": ["The program warned of the electronic state or energy of the lowest product (unconfirmed nonmagnetic state)."], "substrate": {"about": "Its own lines are of a hole in a supercell of 64 atoms of the bulk crystal, at the slab's calculated lattice. The scales' crystals have lattices of their own, so even a pure metal's line can differ a little from the one that sets its scale.", "binding_energy_eV": {"Pt 4f7/2": {"r²SCAN": 71.06, "RPBE": 71.06, "PBEsol": 71.06}}, "clean_face's_work_function_eV": {"r²SCAN": 5.79, "RPBE": 5.53, "PBEsol": 5.84}, "work_function_with_the_species_in_r²SCAN_eV": 5.76}, "lines": [{"line": "Si 2p3/2", "atom": "Si1", "which_is": "Si in Cl3Si, bonded to 3 Cl, and to Pt of the surface", "atoms_like_it_with_itself": 1, "bond_lengths_ang": {"Cl": [2.06, 2.06, 2.07], "surface Pt": [2.25]}, "height_over_the_clean_face's_outermost_heavy_atom_ang": 2.4, "binding_energy_eV": {"r²SCAN": 101.42, "RPBE": 101.34, "PBEsol": 101.33}, "shifts": [{"from": "free SiCl4's Si bonded to 4 Cl", "eV": {"r²SCAN": -3.0, "RPBE": -3.04, "PBEsol": -2.82}, "initial-state_part_in_r²SCAN_eV": -0.46, "final-state_part_in_r²SCAN_eV": -2.54}], "in_r²SCAN": {"bader_charge_without_and_with_the_hole_e": [2.67, 1.74], "species'_gain_of_bader_electrons_with_the_hole": 1.21, "correction_for_the_hole's_images_already_included_eV": -0.03}}, {"line": "Cl 2p3/2", "atom": "Cl2", "which_is": "Cl, bonded to 3 Pt of the surface", "atoms_like_it_with_itself": 1, "bond_lengths_ang": {"surface Pt": [2.46, 2.47, 2.47]}, "height_over_the_clean_face's_outermost_heavy_atom_ang": 1.8, "binding_energy_eV": {"r²SCAN": 198.42, "RPBE": 198.51, "PBEsol": 198.57}, "shifts": [{"from": "free SiCl4's Cl bonded to Si", "eV": {"r²SCAN": -2.51, "RPBE": -2.56, "PBEsol": -2.29}, "initial-state_part_in_r²SCAN_eV": 1.3, "final-state_part_in_r²SCAN_eV": -3.81}], "in_r²SCAN": {"bader_charge_without_and_with_the_hole_e": [-0.3, 0.04], "species'_gain_of_bader_electrons_with_the_hole": 0.69, "correction_for_the_hole's_images_already_included_eV": 0.0}}, {"line": "Cl 2p3/2", "atom": "Cl3", "which_is": "Cl in Cl3Si, bonded to Si", "atoms_like_it_with_itself": 3, "bond_lengths_ang": {"Si": [2.06]}, "height_over_the_clean_face's_outermost_heavy_atom_ang": 3.2, "binding_energy_eV": {"r²SCAN": 198.68, "RPBE": 198.71, "PBEsol": 198.67}, "shifts": [{"from": "free SiCl4's Cl bonded to Si", "eV": {"r²SCAN": -2.25, "RPBE": -2.36, "PBEsol": -2.19}, "initial-state_part_in_r²SCAN_eV": 0.04, "final-state_part_in_r²SCAN_eV": -2.29}], "in_r²SCAN": {"bader_charge_without_and_with_the_hole_e": [-0.72, -0.03], "species'_gain_of_bader_electrons_with_the_hole": 0.59, "range_of_the_like_atoms'_initial-state_shifts_from_this_one_eV": [-0.05, 0.05], "correction_for_the_hole's_images_already_included_eV": -0.08}}, {"line": "Pt 4f7/2", "atom": "Pt4", "which_is": "surface Pt bonded to 9 Pt, and to Si of the species", "atoms_like_it_with_itself": 1, "bond_lengths_ang": {"Pt": "2.71 to 2.89", "species Si": [2.25]}, "height_over_the_clean_face's_outermost_heavy_atom_ang": 0.2, "binding_energy_eV": {"r²SCAN": 71.8, "RPBE": 71.7, "PBEsol": 71.66}, "shifts": [{"from": "the substrate's own line", "eV": {"r²SCAN": 0.74, "RPBE": 0.64, "PBEsol": 0.59}, "initial-state_part_in_r²SCAN_eV": 0.21, "final-state_part_in_r²SCAN_eV": 0.53}], "in_r²SCAN": {"bader_charge_without_and_with_the_hole_e": [-0.6, -0.49], "correction_for_the_hole's_images_already_included_eV": 0.0}}, {"line": "Pt 4f7/2", "atom": "Pt5", "which_is": "surface Pt bonded to 9 Pt, and to Cl of the species", "atoms_like_it_with_itself": 3, "bond_lengths_ang": {"Pt": "2.68 to 2.98", "species Cl": [2.47]}, "height_over_the_clean_face's_outermost_heavy_atom_ang": 0.0, "binding_energy_eV": {"r²SCAN": 70.95, "RPBE": 70.92, "PBEsol": 70.93}, "shifts": [{"from": "the substrate's own line", "eV": {"r²SCAN": -0.11, "RPBE": -0.14, "PBEsol": -0.14}, "initial-state_part_in_r²SCAN_eV": -0.23, "final-state_part_in_r²SCAN_eV": 0.12}], "in_r²SCAN": {"bader_charge_without_and_with_the_hole_e": [0.05, 0.09], "correction_for_the_hole's_images_already_included_eV": 0.0}}], "agreement_of_the_functionals": {"shifts_whose_sign_they_agree_on": 5, "shifts_whose_sign_they_disagree_on": 0, "their_mean_span": "0.17 eV, or 10% of the shifts' mean size"}, "clean_face's_top_atoms'_binding_energies_in_r²SCAN_eV": ["Pt bonded to 9 Pt, 0.0 Å deep: 70.72", "Pt bonded to 12 Pt, 2.3 Å deep: 71.01"], "structure": {"about": "In Å, with z along the outward normal. The atoms with lines are numbered, and the rest of the species and the slab's nearest atoms follow.", "cell_ang": [[11.102, 0.0, 0.0], [-5.551, 9.615, 0.0], [0.0, 0.0, 21.0]], "atoms": ["Si1 0.00 0.00 0.00", "Cl2 2.80 -3.35 -0.63", "Cl3 1.91 0.11 0.77", "Pt4 -0.01 -0.12 -2.24", "Pt5 2.78 -5.07 -2.40", "Cl -0.89 -1.63 0.89", "Cl -0.99 1.67 0.71", "Pt 4.28 -2.49 -2.39", "Pt 1.29 -2.51 -2.40", "Pt 2.79 -6.54 -4.65", "Pt 4.19 -7.39 -2.38", "Pt 1.37 -7.40 -2.39", "Pt -2.78 -0.15 -2.37", "Pt 1.42 2.27 -2.39", "Pt -0.03 -4.98 -2.42", "Pt 1.39 -4.15 -4.68", "Pt 4.17 -4.15 -4.67", "Pt 2.80 -0.10 -2.42", "Pt 5.60 -4.97 -2.43", "Pt -1.43 -2.57 -2.38", "Pt -1.37 0.64 -4.66", "Pt 0.03 -1.74 -4.62", "Pt 1.38 0.65 -4.66"]}, "run_times": ["the ground state of a slab in VASP, in PBEsol and then RPBE and then r²SCAN (69 atoms): 1,570 s on 16 vCPUs (AMD EPYC).", "a core hole of a slab in VASP, in PBEsol and then RPBE and then r²SCAN, 5 runs (69 atoms): 1,481 to 3,963 s each on 16 vCPUs (AMD EPYC, Intel Xeon)."]}